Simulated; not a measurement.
{"formula": "NaLiGa2Cl8", "space_group": "I-4m2", "property": "Bader charges", "method": {"name": "r²SCAN+rVV10, with Bader's analysis of the density", "program": "our DFT code", "known_error": "In our tests on over 100 crystals, our DFT code's and VASP's mean charges of an element differed by 0.01 e in the median, and by about 0.3 e at most, in perchlorates, where our DFT code's match a calculation with all the electrons."}, "notes": ["A Bader charge is not an oxidation state: in a salt it's usually smaller, and in an alloy it also counts how the atoms share the space.", "Our own script averages the atoms' charges, and gives any maximum of the density on a bond between two like atoms of a non-metal or metalloid to those atoms.", "The remaining notes are on the crystal's structure and ground state.", "The gap of a halide in r²SCAN+rVV10 is typically 25 to 35% too narrow, by our tests."], "caution": "The crystal's structure or ground state is in some doubt; see the notes after the results.", "structure": {"cell": {"a": 8.838, "c": 7.773}, "sites": [["Na", "2a", 0, 0, 0], ["Li", "2c", 0, 0.5, 0.25], ["Ga", "2b", 0, 0, 0.5], ["Ga", "2d", 0, 0.5, 0.75], ["Cl", "8i", 0.1947, 0, 0.6729], ["Cl", "8i", 0.3093, 0, 0.0732]], "relaxed_in": "r²SCAN+rVV10", "starting_structure": "a calculated one from the Alexandria database"}, "values": {"mean_charges_e": {"Na": 0.9, "Li": 0.94, "Ga": 1.67, "Cl": -0.65}, "mean_basin_volumes_Å3": {"Na": 9.4, "Li": 4.6, "Ga": 10.9, "Cl": 33.5}}, "ground_state": {"method": "r²SCAN+rVV10", "program": "our DFT code", "energy_above_hull_meV_per_atom": 60, "magnetic_order": "none"}, "notes_on_the_results": {"notes": ["The remaining notes are on the crystal's structure and ground state.", "The crystal's relaxation moved far from the starting structure.", "The crystal's strongest bonds, judged by their lengths, formed chains before its relaxation, and now form a three-dimensional network."]}, "run_times": {"this_property": ["Our DFT code, r²SCAN+rVV10 single point with Bader charges (12 atoms, 5×5×5 k-mesh): 38 s on 4 vCPUs (Intel Xeon)."]}}